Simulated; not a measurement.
{"material": "amorphous In₄₀Sn₃₁Si₂₉ oxide", "family": "amorphous oxide semiconductors", "design": {"base": "Sn", "second": "In", "second_percent": 40, "third": "Si", "third_percent": 29, "fourth": null, "fourth_percent": 0}, "nominal_atomic_percent": {"In": 14.29, "O": 64.29, "Si": 10.36, "Sn": 11.07}, "method": "One cell of this glass, which learned potentials quenched from the melt and DFT then relaxed. One cell's values scatter about the glass's. Springs kept the hot anions from pairing. So fast a quench leaves more disorder than a real glass has, and the composition may really crystallise or unmix. VASP then calculated the cells in r²SCAN+rVV10 at one k-point, without spin. A cell counts as relaxed if no force is over 0.15 eV/Å. A learned potential proposes how the ions follow a strain or a field, and directions in which it slides are pinned. That can leave one cell's modulus a fifth too high. The moduli are Voigt's averages, an upper bound. Neighbours are counted within 1.32 times the cation's usual distance to its three nearest anions, and their means are over the cations. The mean bond length averages each kind of bond's median. The formation energy is from the elements' crystals and molecules, whose runs had their own cutoff and k-meshes, with no correction. The electrons' responses are plain r²SCAN's. ε∞ is from our DFT code, by perturbation theory on a 3×3×3 mesh, with the cells as VASP had relaxed them. The ions' part of κ is VASP's, with Born charges from a finite field at one k-point. The spectrum is VASP's, of independent electrons on a 3×3×3 mesh, with the empty bands raised by HSE06's shift. Tauc's line is fitted where α is 30,000 to 200,000 per cm, and no gap is given where it ends well below the cells' lowest transitions. The index is at 633 nm, from our DFT code's ε∞, with that spectrum's dispersion.", "check_against_measurements": {"summary": "Against measurements on dense films and bulk glasses of oxides and oxynitrides, this method's mean error, and its root-mean-square error in a change, were: density 1% low and 5% (45 cases); Young's modulus 18% low and 21% (29 cases); index 1% high and 3% (34 cases); dielectric constant κ 3% low and 37% (76 cases); Tauc gap 13% low and 23% (31 cases, and 1 with no value). Over amorphous materials of all sorts, they were 1% high and 2% for 50 bond lengths, and 1% high and 13% for 53 coordination numbers. No formation energy or thermal conductivity was compared. Those cases had ε∞ from VASP's finite field at one k-point, so the index and κ with our DFT code's ε∞ haven't been compared with measurements.", "properties": {"density": {"bar": "met", "least_change_taken_as_resolved": "12%"}, "Young's modulus": {"bar": "missed, with an error in a change of 21% (23% among films), against a bar of 11% and 64% for predicting no change", "least_change_taken_as_resolved": "26%"}, "refractive index": {"bar": "missed, with an error in a change of 4.1% among films, against a bar of 3.5% and 19% for predicting no change", "least_change_taken_as_resolved": "7%"}, "dielectric constant κ": {"bar": "missed, with an error in a change of 37% (45% among films), against a bar of 15% and 90% for predicting no change", "least_change_taken_as_resolved": "57%"}, "mean bond length": {"bar": "missed, with an error in a change of 2.7% among films, against a bar of 2% and 22% for predicting no change", "least_change_taken_as_resolved": "4%"}, "mean coordination number": {"bar": "missed, with an error in a change of 13% (15% among films), against a bar of 10% and 69% for predicting no change", "least_change_taken_as_resolved": "17%"}}}, "atoms_in_the_cell": {"In": 14, "O": 63, "Si": 10, "Sn": 11}, "density_g_per_cm3": 5.46, "youngs_modulus_gpa": 111.035, "mean_coordination": 5.114, "mean_bond_length_angstrom": 2.005, "formation_energy_ev_per_atom": -2.133, "static_dielectric_constant": 10.788, "refractive_index": 1.923, "bulk_modulus_gpa": 92.242, "shear_modulus_gpa": 42.726, "electronic_dielectric_constant": 3.577, "hse06_gap_between_levels_at_gamma_ev": 3.004, "failures": [], "structure_from_the_learned_potential": {"cubic_cell_side_angstrom": 10.867, "positions_angstrom": {"In": [[3.118, 8.432, 6.09], [6.528, 2.676, 7.539], [2.237, 2.225, 8.277], [4.552, 3.858, 10.423], [7.118, 9.557, 1.486], [10.06, 10.167, 2.94], [3.839, 0.883, 6.001], [2.625, 4.524, 5.604], [8.144, 1.657, 1.511], [5.503, 7.335, 4.528], [1.576, 2.45, 3.112], [7.035, 4.397, 4.086], [6.4, 6.45, 0.938], [0.402, 1.074, 10.674]], "O": [[1.217, 9.199, 2.977], [4.625, 10.13, 9.435], [5.277, 8.935, 6.14], [5.545, 4.618, 1.279], [2.724, 8.193, 8.109], [9.626, 8.716, 4.637], [9.765, 4.461, 6.175], [6.413, 4.704, 7.38], [4.899, 5.79, 9.29], [7.99, 5.642, 2.343], [8.105, 0.174, 3.084], [6.886, 2.798, 5.499], [2.166, 6.411, 10.145], [3.71, 6.167, 6.487], [1.132, 7.803, 5.386], [7.299, 5.129, 9.927], [5.331, 10.625, 1.56], [3.349, 2.83, 6.543], [2.703, 10.273, 5.013], [6.913, 9.632, 8.253], [10.286, 5.462, 0.308], [0.326, 2.255, 7.618], [1.257, 5.417, 7.103], [0.101, 3.088, 10.073], [0.556, 3.608, 1.819], [5.149, 5.293, 4.01], [2.646, 0.225, 7.582], [4.576, 2.076, 0.721], [8.587, 2.769, 8.348], [10.002, 5.392, 8.642], [9.186, 3.526, 3.789], [10.404, 6.317, 3.369], [5.472, 2.359, 9.256], [8.992, 8.657, 1.988], [0.479, 10.126, 9.463], [9.399, 1.903, 5.874], [9.893, 6.947, 6.616], [6.549, 7.866, 2.689], [2.348, 1.062, 10.095], [5.666, 0.665, 7.03], [0.585, 0.618, 3.884], [7.44, 6.458, 4.881], [10.722, 9.381, 7.011], [9.354, 0.366, 8.168], [6.627, 2.358, 2.913], [0.799, 3.26, 4.874], [9.118, 8.725, 9.1], [1.564, 6.84, 1.568], [2.678, 4.119, 9.16], [8.662, 3.475, 0.843], [3.485, 7.781, 4.118], [7.388, 0.384, 0.041], [7.065, 7.112, 8.243], [10.082, 0.733, 1.356], [6.977, 8.172, 10.644], [5.137, 0.632, 4.357], [2.918, 4.201, 0.909], [2.73, 0.624, 2.608], [4.106, 6.83, 1.249], [2.64, 8.896, 0.12], [2.298, 5.319, 3.711], [3.608, 3.031, 3.353], [7.514, 10.339, 5.739]], "Si": [[6.433, 5.678, 8.617], [10.514, 8.232, 5.91], [10.073, 3.255, 5.165], [7.518, 8.403, 9.102], [6.324, 10.032, 6.807], [10.482, 5.535, 7.145], [9.69, 1.814, 7.522], [2.711, 7.376, 0.56], [1.905, 10.518, 3.643], [10.114, 9.822, 8.443]], "Sn": [[8.56, 7.334, 3.461], [9.137, 4.159, 9.875], [1.538, 7.199, 3.491], [5.426, 0.653, 10.473], [7.112, 1.051, 4.59], [4.678, 1.422, 2.577], [9.798, 4.725, 2.146], [2.654, 9.954, 9.274], [3.914, 4.96, 2.475], [2.99, 6.108, 8.334], [1.24, 4.613, 10.848]]}}, "structure_relaxed_by_dft": {"cubic_cell_side_angstrom": 10.852, "positions_angstrom": {"In": [[3.104, 8.439, 6.085], [6.513, 2.673, 7.526], [2.244, 2.223, 8.265], [4.541, 3.854, 10.396], [7.1, 9.539, 1.492], [10.046, 10.143, 2.919], [3.838, 0.885, 5.979], [2.64, 4.515, 5.591], [8.125, 1.658, 1.503], [5.487, 7.31, 4.545], [1.573, 2.447, 3.101], [7.028, 4.384, 4.099], [6.38, 6.441, 0.941], [0.42, 1.091, 10.673]], "O": [[1.21, 9.175, 2.966], [4.617, 10.087, 9.431], [5.267, 8.918, 6.142], [5.537, 4.605, 1.271], [2.717, 8.178, 8.102], [9.602, 8.717, 4.629], [9.754, 4.455, 6.156], [6.391, 4.698, 7.361], [4.889, 5.808, 9.271], [7.971, 5.631, 2.346], [8.093, 0.162, 3.074], [6.879, 2.79, 5.497], [2.145, 6.411, 10.125], [3.726, 6.16, 6.474], [1.128, 7.808, 5.382], [7.279, 5.12, 9.912], [5.317, 10.604, 1.557], [3.363, 2.829, 6.536], [2.702, 10.265, 4.993], [6.907, 9.622, 8.254], [10.258, 5.471, 0.311], [0.332, 2.254, 7.603], [1.261, 5.423, 7.078], [0.109, 3.095, 10.053], [0.554, 3.615, 1.818], [5.143, 5.277, 4.005], [2.654, 0.214, 7.565], [4.58, 2.079, 0.718], [8.574, 2.773, 8.337], [10.004, 5.387, 8.631], [9.18, 3.501, 3.779], [10.387, 6.304, 3.378], [5.449, 2.348, 9.232], [8.977, 8.628, 1.975], [0.491, 10.117, 9.465], [9.384, 1.89, 5.869], [9.872, 6.945, 6.602], [6.53, 7.856, 2.702], [2.365, 1.067, 10.085], [5.657, 0.668, 7.022], [0.58, 0.616, 3.864], [7.431, 6.443, 4.895], [10.707, 9.38, 7.011], [9.343, 0.372, 8.187], [6.618, 2.361, 2.91], [0.811, 3.249, 4.868], [9.116, 8.709, 9.103], [1.553, 6.809, 1.567], [2.681, 4.125, 9.133], [8.646, 3.473, 0.836], [3.477, 7.771, 4.109], [7.376, 0.381, 0.031], [7.074, 7.102, 8.226], [10.062, 0.733, 1.347], [6.966, 8.156, 10.635], [5.142, 0.621, 4.346], [2.909, 4.184, 0.905], [2.729, 0.623, 2.588], [4.096, 6.813, 1.243], [2.628, 8.891, 0.133], [2.294, 5.305, 3.705], [3.605, 3.023, 3.357], [7.507, 10.322, 5.735]], "Si": [[6.418, 5.677, 8.599], [10.493, 8.237, 5.904], [10.068, 3.239, 5.159], [7.516, 8.39, 9.096], [6.315, 10.017, 6.807], [10.469, 5.535, 7.127], [9.678, 1.813, 7.521], [2.697, 7.367, 0.561], [1.903, 10.5, 3.621], [10.108, 9.812, 8.45]], "Sn": [[8.542, 7.32, 3.464], [9.122, 4.164, 9.861], [1.532, 7.181, 3.493], [5.412, 0.646, 10.453], [7.113, 1.048, 4.581], [4.675, 1.419, 2.57], [9.777, 4.721, 2.147], [2.647, 9.936, 9.264], [3.909, 4.947, 2.468], [2.985, 6.105, 8.315], [1.231, 4.624, 10.841]]}}, "run_times": ["r²SCAN response to a field in our DFT code, 4 runs (98 to 101 atoms): 27 to 31 s each on one H100."]}